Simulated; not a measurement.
{"formula": "Mg5I2O12", "space_group": "P1", "property": "spin–orbit splittings at the band edges", "method": {"name": "r²SCAN with spin–orbit coupling", "program": "dft", "known_error": "In our tests on 11 semiconductors with no atom heavier than tellurium, r²SCAN's split-off energies were typically 5% under the measured ones (in Carrier and Wei, arXiv:cond-mat/0403409), while its gaps are usually too narrow, and its spin splittings have had only one test against measurement (Sakano et al., arXiv:1205.3005)."}, "notes": ["The bands, and so the gap, were made self-consistent with spin–orbit coupling, with no atom moved.", "Coordinates of k are in the reciprocal axes of the conventional cell.", "The remaining notes are on the crystal's structure and ground state.", "The gap in r²SCAN is typically 20 to 30% too narrow, by our tests."], "structure": {"cell": {"a": 5.104, "b": 5.281, "c": 7.581, "alpha": 90.16, "beta": 89.24, "gamma": 89.84}, "sites": [["Mg", "1a", 0, 0, 0], ["Mg", "1a", 0.005, 0.4451, 0.7536], ["Mg", "1a", 0.4949, 0.3875, 0.5045], ["Mg", "1a", 0.5153, 0.9441, 0.2896], ["Mg", "1a", 0.5297, 0.4927, 0.0312], ["I", "1a", 0.0169, 0.4519, 0.2823], ["I", "1a", 0.5034, 0.9299, 0.7758], ["O", "1a", 0.1409, 0.3731, 0.05], ["O", "1a", 0.1956, 0.1076, 0.7527], ["O", "1a", 0.2003, 0.1747, 0.3637], ["O", "1a", 0.3244, 0.6282, 0.3279], ["O", "1a", 0.36, 0.6147, 0.7105], ["O", "1a", 0.38, 0.8621, 0.0124], ["O", "1a", 0.6119, 0.0166, 0.552], ["O", "1a", 0.6913, 0.215, 0.8646], ["O", "1a", 0.7124, 0.2656, 0.223], ["O", "1a", 0.7978, 0.7399, 0.8462], ["O", "1a", 0.8435, 0.7387, 0.1942], ["O", "1a", 0.8698, 0.5048, 0.5053]], "relaxed_in": "r²SCAN", "starting_structure": "a guess, made by putting other elements into another crystal's structure, and relaxing or resizing it with learned potentials"}, "values": {"r²SCAN_gap_without_the_coupling_eV": 3.31, "r²SCAN_gap_with_the_coupling_eV": 3.32, "valence_top_at": "near k = (0.5, 0.08, 0.5)", "conduction_bottom_at": "Γ", "valence_spin_splitting_meV": 2, "valence_spin_splitting_coefficient_α_eV_Å": "under 0.05", "conduction_spin_splitting_meV": 0, "conduction_spin_splitting_coefficient_α_eV_Å": "under 0.05"}, "ground_state": {"method": "r²SCAN", "program": "dft", "energy_above_hull_meV_per_atom": 0, "magnetic_order": "none"}, "notes_on_the_results": {"notes": ["Without the coupling, neither edge is a threefold level that lies clear of the other bands, so no split-off energy is given.", "Spins at the valence edge: the band's two branches lie 1.9 meV apart. The edge lies 0.099 Å⁻¹ from the zone-boundary point k = (0.5, 0, 0.5), where time reversal makes them meet, and under 1 meV higher than the band there. Near that point they have no splitting that is linear in k, or one with a coefficient under 0.05 eV Å. The fit gives about 0.012, which is too small to be resolved here.", "Spins at the conduction edge: the band's two branches lie within 1 meV of each other. Near Γ they have no splitting that is linear in k, or one with a coefficient under 0.05 eV Å."]}, "run_times": {"this_property": ["r²SCAN+SOC single point with band energies (19 atoms, 48 k-points, with a search for the band edges over many further k-points): 72 s on 16 vCPUs (Intel Xeon)."]}}